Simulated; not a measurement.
{"formula": "La2MgPd4As3", "space_group": "P-4m2", "property": "relaxed structure and formation energy", "method": {"name": "r²SCAN", "program": "dft", "known_error": "On compounds other than oxides and halides in our tests, it missed measured formation enthalpies by 0.06 eV per atom and volumes by 1.6% on average. Its competing phases and elements may have used any of our builds. Put on one zero, their energies agreed within 0.13 meV per atom in nine of ten, but about one magnetic run in fifty ended in another state."}, "notes": ["A learned potential took the relaxation's first steps, and DFT finished it. No distortion of lower symmetry was looked for, except any that an order of spins or orbitals brings, so the crystal may be unstable against one.", "The hull is built from a list of measured and predicted phases of these elements, in the same method. Most of those were relaxed by a learned potential and then loosely by DFT, which in a few left the potential's cell as it was.", "In our tests the cohesive energies of 22 transition metals missed by 0.4 eV per atom on average, and a compound carries its elements' errors in proportion.", "The states at the Fermi level are averaged over about 0.1 eV.", "A label such as Pd1 counts that element's sites, in the structure's order.", "Our list of phases has no other structure of this formula, so none was compared."], "structure": {"cell": {"a": 4.269, "c": 10.867}, "sites": [["La", "2g", 0, 0.5, 0.269], ["Mg", "1a", 0, 0, 0], ["Pd", "1c", 0.5, 0.5, 0.5], ["Pd", "1d", 0, 0, 0.5], ["Pd", "2g", 0, 0.5, 0.8613], ["As", "1b", 0.5, 0.5, 0], ["As", "2g", 0, 0.5, 0.6344]], "relaxed_in": "r²SCAN", "before_relaxation": {"source": "a calculated one from the Alexandria database", "space_group": "P-4m2", "cell": {"a": 4.313, "c": 10.811}, "sites": [["La", "2g", 0, 0.5, 0.2694], ["Mg", "1a", 0, 0, 0], ["Pd", "1c", 0.5, 0.5, 0.5], ["Pd", "1d", 0, 0, 0.5], ["Pd", "2g", 0, 0.5, 0.8636], ["As", "1b", 0.5, 0.5, 0], ["As", "2g", 0, 0.5, 0.6348]]}}, "values": {"formation_energy_eV_per_atom": -1.004, "energy_above_hull_meV_per_atom": 76, "cohesive_energy_eV_per_atom": 4.46, "band_gap_eV": 0.0, "states_at_fermi_level_per_eV_per_atom": 0.46, "unenhanced_sommerfeld_coefficient_mJ_per_K2_per_mol_of_atoms": 1.08, "density_g_per_cm3": 7.99, "volume_Å3_per_atom": 19.8, "magnetic_order": "none", "dimensions_of_bonding": 3, "is_polar": false, "nearest_neighbours_Å": {"Pd–As": 2.47, "Mg–Pd": 2.61, "La–As": 3.2}, "neighbours": {"La": "6 As (4 at 3.20 and 2 at 3.62 Å), 8 Pd (4 at 3.30 and 4 at 3.33 Å) and 2 Mg at 3.62 Å [1 more As at 3.97 Å]", "Mg": "4 Pd at 2.61 Å, 4 As at 3.02 Å and 4 La at 3.62 Å", "Pd1 and Pd2": "4 As at 2.59 Å, 4 Pd at 3.02 Å and 4 La at 3.30 Å [PdAs₄ tetrahedron]", "Pd3": "3 As (1 at 2.47 and 2 at 2.61 Å), 2 Mg at 2.61 Å and 4 La at 3.33 Å", "As1": "4 Pd at 2.61 Å, 4 Mg at 3.02 Å and 4 La at 3.62 Å [distorted AsPd₄Mg₄La₄ cuboctahedron]", "As2": "5 Pd (1 at 2.47 and 4 at 2.59 Å) and 4 La at 3.20 Å"}, "lowest_mixture_of_other_formulas": [{"formula": "LaPdAs", "space_group": "P6_3/mmc", "share_of_atoms": 0.476, "formation_energy_eV_per_atom": -1.398, "structure_is_from": "the Materials Project"}, {"formula": "LaPd3As2", "space_group": "C2/m", "share_of_atoms": 0.247, "formation_energy_eV_per_atom": -0.926, "structure_is_by_analogy": true}, {"formula": "Mg2Pd5As", "space_group": "Pbam", "share_of_atoms": 0.188, "formation_energy_eV_per_atom": -0.615, "structure_is_from": "Alexandria"}, {"formula": "Mg3As2", "space_group": "Ia-3", "share_of_atoms": 0.088, "formation_energy_eV_per_atom": -0.794, "structure_is_from": "the Materials Project"}], "energy_above_that_mixture_meV_per_atom": 76}, "notes_on_the_results": {"notes": ["Through its 6 As, La shares faces with 2 La, edges with 2 La, 2 Mg and 9 Pd, and corners with 8 La (La–As–La 131 to 142°), 4 Mg and 10 Pd. Through its 4 As, Mg shares edges with 4 La, 4 Mg and 4 Pd, and corners with 8 La, 4 Mg (Mg–As–Mg 180°) and 8 Pd. Through their 4 As, Pd1 and Pd2 each share edges with 4 La and 4 Pd, and corners with 8 La and 8 Pd (Pd–As–Pd 111 to 124°). Through its 3 As, Pd3 shares edges with 5 La and 2 Mg, and corners with 2 La, 4 Mg and 10 Pd (Pd–As–Pd 109 to 124°).", "The formation energy is relative to double hcp La, hcp Mg, fcc Pd (ferromagnetic in r²SCAN, unlike the real metal; the moments lower that metal by about 10 meV per Pd atom) and black As (not its usual form).", "No lower state came from starting with parallel or opposed spins."]}, "run_times": {"relaxation_and_ground_state": ["The learned potential PET-MAD, first guess at the structure, which DFT may not use (10 atoms): 10 s on 4 vCPUs (AMD EPYC).", "r²SCAN single point, 9 runs (10 atoms): from 15 s (192 k-points, light settings) to 72 s (192 k-points, spin-polarised, light settings) on 4 vCPUs (AMD EPYC), summing to 4.2 min.", "r²SCAN single point, 3 runs (20 atoms, spin-polarised, light settings): from 18 s (98 k-points) to 73 s (96 k-points) on 16 vCPUs (AMD EPYC), summing to 2.1 min.", "r²SCAN relaxation (10 atoms, 196 k-points, 5 steps): 30 s on 4 vCPUs (AMD EPYC).", "r²SCAN single point with band energies (10 atoms, 256 k-points, bands at 130 k-points): 16 s on 16 vCPUs (AMD EPYC).", "Together these used 58 vCPU-minutes."]}}